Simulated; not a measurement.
{"formula": "Mg2Zn6Ga", "space_group": "P-3m1", "property": "electric field gradients and quadrupole couplings", "method": {"name": "r²SCAN", "program": "dft", "known_error": "In our tests on 74 crystals, 83 quadrupole couplings of various elements lay typically 10% from the measured ones, and within 25% four times in five, though small ones can be far off."}, "notes": ["The gradients are for atoms at rest. Vzz is the tensor's principal value of largest size. A coupling is the size of eQVzz/h, for the isotope's tabulated quadrupole moment Q (Stone, IAEA, INDC(NDS)-0833, 2021)."], "caution": "Some of these results are doubtful; see the notes after them.", "values": {"sites": {"Mg": {"Vzz_1e21_V_per_m2": 0.76, "asymmetry": 0.0, "isotope": "25Mg", "quadrupole_coupling_size_MHz": 3.64, "highest_NQR_line_MHz": 1.09}, "Zn": {"Vzz_1e21_V_per_m2": -1.5, "asymmetry": 0.19, "isotope": "67Zn", "quadrupole_coupling_size_MHz": 4.43, "highest_NQR_line_MHz": 1.32}, "Ga": {"Vzz_1e21_V_per_m2": -4.27, "asymmetry": 0.0, "Vzz_axis": "along c", "isotope": "69Ga", "quadrupole_coupling_size_MHz": 17.6, "highest_NQR_line_MHz": 8.82}}}, "structure": {"cell": {"a": 5.22, "c": 6.231}, "sites": [["Mg", "2d", "1/3", "2/3", 0.1039], ["Zn", "6i", 0.1719, 0.8281, 0.6675], ["Ga", "1a", 0, 0, 0]], "relaxed_in": "r²SCAN", "starting_structure": "a calculated one from the Alexandria database"}, "ground_state": {"method": "r²SCAN", "program": "dft", "energy_above_hull_meV_per_atom": 55, "magnetic_order": "none"}, "notes_on_the_results": {"notes": ["By Löwdin's projections, Ga's p orbital along the axis of Vzz holds 1.28 electrons, and the two across it 1.28 each on average. These counts move charge from anions to cations, so they compare only between sites with like neighbours, and to about 0.03 electron. In our tests an imbalance of under 0.2 electron followed the gradient poorly.", "At Mg and Zn, a coarser mesh of k-points may change the gradient by up to a quarter, or by 0.04 × 10²¹ V/m² where it is small."]}, "run_times": {"this_property": ["r²SCAN single point with electric field gradients, 2 runs (9 atoms): 7 s (1,470 k-points) and 16 s (3,159 k-points) on 16 vCPUs (AMD EPYC).", "r²SCAN single point (9 atoms, 800 k-points): 19 s on 4 vCPUs (AMD EPYC).", "Together these used 7.4 vCPU-minutes."]}}